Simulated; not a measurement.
{"formula": "YScCS", "space_group": "R3m", "property": "plasma frequency and Fermi velocity", "method": {"name": "r²SCAN", "program": "The DFT code and BoltzTraP2 26.3.1", "known_error": "In our tests on 28 metals, its plasma frequencies missed the measured ones by 13% in the median and were mostly too high, most of all in the magnets Fe and FeSn, at 1.7 and 2.6 times the measured."}, "caution": "Some of these results are doubtful; see the notes after them.", "values": {"plasma_frequency_eV": null, "rms_fermi_velocity_1e5_m_per_s": null, "resistivity_times_mean_free_path_1e-16_ohm_m2": null}, "structure": {"cell": {"a": 3.591, "c": 18.405}, "sites": [["Y", "3a", 0, 0, 0], ["Sc", "3a", 0, 0, 0.4729], ["C", "3a", 0, 0, 0.7399], ["S", "3a", 0, 0, 0.2306]], "relaxed_in": "r²SCAN", "starting_structure": "a calculated one from the Alexandria database"}, "ground_state": {"method": "r²SCAN", "program": "dft", "energy_above_hull_meV_per_atom": 33, "magnetic_order": "none"}, "notes_on_the_results": {"notes": ["BoltzTraP2 interpolated the bands from 826 irreducible k-points. The sums over the Fermi surface are at 300 K, without spin–orbit coupling. The plasma frequency is Drude's, unscreened. All electrons are taken to have one mean free path λ, which isn't calculated. Correlations that make electrons heavier are left out. The figures below failed a check, so they are only a guide, and aren't given as values.", "The plasma frequency is 0.23 eV in the ab plane and 0.22 along c, with a root mean square of 0.23. The root-mean-square velocity is 2.27 × 10⁵ m/s. On their own k-mesh, these sums have 0.007 states per eV and atom at the Fermi level.", "The resistivity times λ is 2200 × 10⁻¹⁶ Ω m² in the ab plane and 2500 along c, with a harmonic mean of 2300. A product of over 999 isn't given as a value, since it is only rough, and the k-mesh's noise can make it far too low.", "With under 0.02 states per eV and atom at the Fermi level the sums are unsure, since the k-meshes may miss or misjudge such small pockets of carriers. The valence and conduction bands overlap by next to nothing, if at all, so the number of carriers depends strongly on the temperature.", "The remaining notes are on the crystal's structure and ground state.", "The ground state's bands, in r²SCAN, touch or overlap only slightly, and that functional can close a real gap."]}, "run_times": {"this_property": ["r²SCAN single point with band energies, 4 runs (4 atoms, 784 k-points): from 11 s (bands at 320 k-points) to 18 s (bands at 290 k-points) on 4 vCPUs, summing to 56 s.", "r²SCAN single point with band energies (4 atoms, 784 k-points, bands at 826 k-points): 9 s on 16 vCPUs (AMD EPYC).", "BoltzTraP2, band interpolation and Boltzmann transport, 3 runs (4 atoms, 4 bands): from 3 s (132 irreducible k-points) to 5 s (826 irreducible k-points) on 4 vCPUs (AMD EPYC), summing to 12 s.", "Together these used 6.9 vCPU-minutes."]}}